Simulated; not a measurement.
{"formula": "YAl3N4", "space_group": "Cm", "property": "vacancy", "of": {"defect": "N vacancy", "site": ["N", "2a", 0.5733, 0, 0.2668], "charge": 0}, "method": {"name": "r²SCAN supercell, relaxed in a fixed cell", "program": "dft", "known_error": "In 25 pure metals the vacancy's energy was 0.3 eV from the measured one on average and up to 1.1 eV off, and five vacancies other than O's in compounds with a gap were 0.2 to 1.1 eV too low; no alloy or metallic compound was checked, and of magnetic compounds only two oxides, whose O vacancies were 0.3 and 0.9 eV too high."}, "notes": ["It is in a supercell of 80 atoms that repeats every 10.1 Å.", "In the compound the chemical potential of N is at most its element's, and wherever it is lower, the vacancy costs less by as much.", "Only the neutral defect was calculated, though in a crystal with a gap a charged one may cost less.", "An element's sites are numbered in the order in which the structure lists them.", "The remaining notes are on the crystal's structure and ground state.", "The gap in r²SCAN is typically 20 to 30% too narrow, by our tests."], "values": {"formation_energy_with_its_atom_put_in_its_element_eV": 3.52, "the_same_with_no_atom_moved_eV": 4.2, "element_as": "N₂ molecules", "change_of_net_moment_muB": 1.0}, "structure": {"cell": {"a": 11.845, "b": 3.27, "c": 5.734, "beta": 118.32}, "sites": [["Y", "2a", 0, 0, 0], ["Al", "2a", 0.236, 0, 0.8851], ["Al", "2a", 0.4981, 0, 0.4855], ["Al", "2a", 0.7509, 0, 0.4139], ["N", "2a", 0.0531, 0, 0.6809], ["N", "2a", 0.3038, 0, 0.2897], ["N", "2a", 0.5733, 0, 0.2668], ["N", "2a", 0.7878, 0, 0.784]], "relaxed_in": "r²SCAN", "starting_structure": "an ordered model of a disordered alloy, made by putting other elements into a structure from the Materials Project or the Crystallography Open Database and relaxing it with the learned potential PET-OMat"}, "ground_state": {"method": "r²SCAN", "program": "dft", "energy_above_hull_meV_per_atom": 276, "magnetic_order": "none"}, "notes_on_the_results": {"notes": ["Of the sites that DFT relaxed, the cheapest is N3.", "Relaxing moves the nearest atoms: 2 Al by 0.03 Å outwards on average; 2 Y by 0.19 Å inwards on average.", "The crystal's gap in r²SCAN is 2.99 eV, and the vacancy leaves 1.0 electrons in it, about 0.8 eV above the valence band, and 1.0 electrons in it, about 1.2 eV above the valence band, and 1.0 electrons in it, about 1.9 eV above the valence band.", "A learned potential (PET-OMat) gave DFT its first guesses, and found no other low minimum by pushing the atoms around this vacancy. Also relaxed: N1, 0.95 eV higher (its largest move is Y's 0.15 Å and its highest filled level lies about 2.0 eV above the valence band); N4, 1.05 eV higher (its largest move is Y's 0.20 Å and its highest filled level lies about 2.0 eV above the valence band). A further site was relaxed only with that potential, which puts N2 higher, though it can misrank them."]}, "run_times": {"this_property": ["The learned potential PET-OMat, relaxations of a supercell with a vacancy (79 atoms, 4 defect positions): 58 s on 16 vCPUs (AMD EPYC).", "r²SCAN relaxation in a fixed cell, 7 runs (9 k-points): from 20 s (80 atoms, 4 steps) to 49 s (79 atoms, spin-polarised, 6 steps) on 16 vCPUs, summing to 4.0 min.", "r²SCAN single point, 10 runs (79 atoms, spin-polarised): from 27 s (9 k-points) to 59 s (3×3×3 k-mesh) on 16 vCPUs (AMD EPYC), summing to 5.7 min.", "r²SCAN single point, 2 runs (8 atoms): 7 s (90 k-points) and 8 s (270 k-points) on 4 vCPUs (Intel Xeon 6975P-C).", "Together these used 2.9 vCPU-hours.", "Its runs, timed or not, include those on the perfect crystal, but not any shared ones behind its element's energy."]}}